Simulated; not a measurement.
{"formula": "Ca2MnNbO6", "space_group": "P2_1/m", "property": "band gap", "method": {"name": "HSE06, without phonons or spin–orbit coupling", "program": "dft", "known_error": "In our tests on 44 magnetic insulators of 3d metals, HSE06 missed the measured gap, mostly an edge of absorption, by 0.7 eV on average, and was usually too wide."}, "notes": ["Whether the gap is direct is judged in the zone of the magnetic cell, which is twice as large as the crystal's primitive cell and folds its bands.", "The remaining notes are on the crystal's structure and ground state.", "r²SCAN+U can choose the wrong magnetic order, or give one to a crystal that really has none."], "values": {"band_gap_eV": 2.36, "gap_type": "indirect", "least_direct_gap_eV": 2.39, "sizes_of_the_largest_moments_within_atomic_spheres_μB": {"Mn": 3.37}}, "structure": {"cell": {"a": 5.452, "b": 7.629, "c": 5.677, "beta": 93.92}, "sites": [["Ca", "2e", 0.0063, 0.25, 0.4319], ["Ca", "2e", 0.4829, 0.25, 0.9514], ["Mn", "2a", 0, 0, 0], ["Nb", "2d", 0.5, 0, 0.5], ["O", "2e", 0.5985, 0.25, 0.5295], ["O", "2e", 0.908, 0.25, 0.0244], ["O", "4f", 0.2188, 0.0477, 0.6853], ["O", "4f", 0.2959, 0.0479, 0.2015]], "relaxed_in": "r²SCAN+U (U = 1.7 eV on Mn)", "starting_structure": "a calculated one from the Open Quantum Materials Database"}, "ground_state": {"method": "r²SCAN+U", "program": "dft", "energy_above_hull_meV_per_atom": 14, "band_gap_eV": 0.97, "magnetic_order": "antiferromagnetic"}, "run_times": {"this_property": ["HSE06 single point with band energies (40 atoms, 16 k-points, bands at 6 k-points, spin-polarised): 70 s on 16 vCPUs (AMD EPYC)."]}}